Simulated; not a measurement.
{"formula": "Sc2HfP3", "space_group": "C2/m", "property": "relaxed structure and formation energy", "method": {"name": "r²SCAN", "program": "dft", "known_error": "On compounds other than oxides and halides in our tests, it missed measured formation enthalpies by 0.06 eV per atom and volumes by 1.6% on average. Its competing phases and elements may have used any of our builds. Put on one zero, their energies agreed within 0.13 meV per atom in nine of ten, but about one magnetic run in fifty ended in another state."}, "notes": ["A learned potential took the relaxation's first steps, and DFT finished it. No distortion of lower symmetry was looked for, except any that an order of spins or orbitals brings, so the crystal may be unstable against one.", "The values with spin–orbit coupling rest on a further run, with no atom moved. All the others leave it out.", "The hull is built from a list of measured and predicted phases of these elements, in the same method. Most of those were relaxed by a learned potential and then loosely by DFT, which in a few left the potential's cell as it was.", "In our tests the cohesive energies of 22 transition metals missed by 0.4 eV per atom on average, and a compound carries its elements' errors in proportion.", "The states at the Fermi level are averaged over about 0.1 eV.", "A label such as Sc1 counts that element's sites, in the structure's order.", "The formation energy is relative to hcp Sc (ferromagnetic in r²SCAN, unlike the real metal; the moments lower that metal by about 40 meV per Sc atom), hcp Hf and black P (measured enthalpies usually start from red P or else from white P, which lies higher)."], "structure": {"cell": {"a": 6.461, "b": 11.191, "c": 6.472, "beta": 109.43}, "sites": [["Sc", "2a", 0, 0, 0], ["Sc", "2d", 0, 0.5, 0.5], ["Sc", "4g", 0, 0.3343, 0], ["Hf", "4h", 0, 0.1667, 0.5], ["P", "4i", 0.2472, 0, 0.7475], ["P", "8j", 0.2496, 0.1676, 0.2521]], "relaxed_in": "r²SCAN", "before_relaxation": {"source": "a calculated one from the Alexandria database", "space_group": "C2/m", "cell": {"a": 6.455, "b": 11.205, "c": 6.468, "beta": 109.4}, "sites": [["Sc", "2a", 0, 0, 0], ["Sc", "2d", 0, 0.5, 0.5], ["Sc", "4g", 0, 0.3342, 0], ["Hf", "4h", 0, 0.1666, 0.5], ["P", "4i", 0.2479, 0, 0.7481], ["P", "8j", 0.2498, 0.1673, 0.2516]]}}, "values": {"formation_energy_eV_per_atom": -1.633, "energy_above_hull_meV_per_atom": 0, "cohesive_energy_eV_per_atom": 5.73, "band_gap_eV": 0.0, "states_at_fermi_level_per_eV_per_atom": 0.25, "unenhanced_sommerfeld_coefficient_mJ_per_K2_per_mol_of_atoms": 0.59, "density_g_per_cm3": 5.44, "volume_Å3_per_atom": 18.39, "magnetic_order": "none", "formation_energy_with_spin_orbit_eV_per_atom": -1.631, "band_gap_with_spin_orbit_eV": 0.0, "states_at_fermi_level_with_spin_orbit_per_eV_per_atom": 0.25, "dimensions_of_bonding": 3, "is_polar": false, "nearest_neighbours_Å": {"Hf–P": 2.63, "Sc–P": 2.64}, "neighbours": {"Sc1": "6 P (2 at 2.64 and 4 at 2.65 Å), 8 Sc (4 at 3.72 and 4 at 3.74 Å) and 4 Hf at 3.73 Å [ScP₆ octahedron]", "Sc2": "6 P at 2.64 Å, 6 Sc (4 at 3.73 and 2 at 3.74 Å) and 6 Hf at 3.73 Å [ScP₆ octahedron]", "Sc3": "6 P (2 at 2.64 and 4 at 2.65 Å), 8 Sc at 3.71 to 3.74 Å and 4 Hf at 3.74 Å [ScP₆ octahedron]", "Hf": "6 P at 2.63 Å, 3 Hf at 3.73 Å and 9 Sc (5 at 3.73 and 4 at 3.74 Å) [HfP₆ octahedron]", "P1": "2 Hf at 2.63 Å and 4 Sc (2 at 2.64 and 2 at 2.65 Å)", "P2": "2 Hf at 2.63 Å and 4 Sc (2 at 2.64 and 2 at 2.65 Å)"}, "lowest_mixture_of_other_formulas": [{"formula": "Sc3HfP4", "space_group": "C2/m", "share_of_atoms": 0.889, "formation_energy_eV_per_atom": -1.656, "structure_is_from": "our own calculations"}, {"formula": "HfP", "space_group": "P6_3/mmc", "share_of_atoms": 0.111, "formation_energy_eV_per_atom": -1.437, "structure_is_from": "the Materials Project"}], "energy_above_that_mixture_meV_per_atom": -1}, "notes_on_the_results": {"notes": ["Through their 6 P, Sc1 and Sc3 each share edges with 8 Sc and 4 Hf, and corners with 2 Sc (Sc–P–Sc 179°) and 4 Hf. Through its 6 P, Sc2 shares edges with 6 Sc and 6 Hf, and corners with 6 Sc (Sc–P–Sc 179°). Through its 6 P, Hf shares edges with 9 Sc and 3 Hf, and corners with 6 Sc.", "Another structure of this formula, one from our own calculations in space group P-3m1, lies 8 meV per atom above the crystal.", "The relaxed crystal is itself among the listed phases, one from Alexandria.", "No lower state came from starting with parallel spins."]}, "run_times": {"relaxation_and_ground_state": ["The learned potential PET-MAD, first guess at the structure, which DFT may not use (12 atoms): 9 s on 4 vCPUs (Intel Xeon).", "r²SCAN single point, 2 runs (12 atoms): 13 s (160 k-points, light settings) and 17 s (36 k-points, spin-polarised) on 4 vCPUs (AMD EPYC).", "r²SCAN single point, 3 runs (12 atoms): from 9 s (160 k-points, spin-polarised, light settings) to 16 s (8×8×8 k-mesh) on 16 vCPUs (AMD EPYC), summing to 36 s.", "r²SCAN relaxation, 2 runs (12 atoms, 4 steps): 12 s (192 k-points) and 19 s (8×8×8 k-mesh) on 16 vCPUs (AMD EPYC).", "r²SCAN single point with band energies (12 atoms, 6×6×6 k-mesh, bands at 282 k-points): 15 s on 16 vCPUs (AMD EPYC).", "r²SCAN single point with density of states (12 atoms, 100 k-points, 800-point k-mesh for the density of states): 11 s on 16 vCPUs (AMD EPYC).", "r²SCAN+SOC single point with density of states (12 atoms, 100 k-points, 800-point k-mesh for the density of states): 40 s on 16 vCPUs (AMD EPYC).", "Together these used 38 vCPU-minutes."]}}